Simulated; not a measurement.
{"what": "the In 3d, Hf 4f and O 1s XPS lines at a defect", "defect": "a vacancy of O", "place": "0.7 Å into the amorphous In₃GaZn₂O₈ from interface 2, amorphous In₃GaZn₂O₈ over amorphous HfO₂", "stack": "amorphous HfO₂ on amorphous In₃GaZn₂O₈", "series": ["XPS lines: the O vacancy in a stack of amorphous HfO₂ on amorphous In₃GaZn₂O₈, by its depth at interface 2, amorphous In₃GaZn₂O₈ over amorphous HfO₂"], "model": "The clean cell has 260 atoms and is 11.0 × 11.0 Å in the plane. It repeats 14 Å of amorphous In₃GaZn₂O₈ and 12 Å of amorphous HfO₂, with no vacuum. The periodic stack has 14 Å of amorphous In₃GaZn₂O₈ and 12 Å of amorphous HfO₂, with two abrupt interfaces and no hydrogen. Both glasses were melted and quenched together, with walls to keep their cations from mixing, on the learned potential NEP89, and then annealed on the learned potential PET-MAD, while a restraint kept the layers from polarising along the normal. This one was chosen from 8 that r²SCAN relaxed, by their energies, gaps, built-in fields and odd coordinations. It was quenched as InGaZnO₄, and In then replaced half of the Ga, evenly in depth and on the sites with more neighbours. r²SCAN aged it by keeping whichever of 812 local disturbances lowered it, and relaxed its atoms and its period at a fixed area. The glass rearranged on that replacement, with atoms moving by up to 2.3 Å, so a site may have other neighbours than in the InGaZnO₄ stack. The disorder of so small a cell leaves a built-in field of about 0.4 V/nm in the amorphous In₃GaZn₂O₈, in r²SCAN. It is one model of many possible local structures.", "method": "XPS binding energies by ΔSCF in VASP 6.6.1, with plane waves to 420 eV and PAW potentials, in the screened hybrid HSE06, the meta-GGA r²SCAN and the GGA PBEsol, each self-consistent. A binding energy is the total energy with one core electron taken from one atom, less the ground state's, with the atoms held. The valence electrons relax about the hole. The hole is spherical and has no spin, and the other core electrons are frozen, so there are no multiplets, spin–orbit splittings, satellites or widths. The structures were relaxed beforehand in our DFT code's HSE06. The runs have the one k-point (¼, ¼, ¼). The electron leaves the cell, and the hole's periodic images are removed by this study's own solution of Komsa and Pasquarello's model, with the layers' calculated optical permittivities. That leaves a lone hole at its nearest interface, with the thick layer on each side going on for ever, and with any layer of under 8.5 Å between them as it is. No layer has free carriers. The defect has the lowest form that a search found near its site, from starts that were built by rule or proposed by learned potentials. It's named as it was built, and its bonds show what it became. Only a few of the added and near atoms have a hole. Most near ones were picked for a bond to an added atom or for the largest change of their potential in our DFT code, so they aren't typical. Each charge has the spin that a search for lower electronic states found in our DFT code, and keeps it with the hole. Of the charges that stayed at the defect, those given are up to three that HSE06 has lowest as the Fermi level crosses the upper half of the gap of amorphous In₃GaZn₂O₈, with the one at its top, and the neutral one of a bare O vacancy. None under −4 was tried, and those over +4 only for some impurities and added protons. The defect's own images are removed by that model too, with static permittivities, and its cell is lined up with the clean stack at the far atoms. The PAW files are Ga_d, Hf_sv_GW, In_d, O and Zn. VASP's warning from BRMIX comes once, as a charged cell's run starts from neutral atoms' densities, and is harmless there. Where mixing didn't settle, a run went on by direct minimisation, and any error from FEXCP is that first try's.", "known_errors": "Against measurements, this study's HSE06 values (r²SCAN's at metals) were off on average by 0.32 eV (28.4%) in 55 shifts of atoms at interfaces or defects (with the right sign in 50 of the 51 of 0.3 eV or more), 0.33 eV (12.1%) in 16 shifts between layers (with the right sign in 16 of the 16 of 0.3 eV or more) and 0.42 eV (42% of a typical shift of 1 eV) in 38 lines counted from another element's or from a metal's Fermi level. Our marks are 25% with nine right signs in ten for each of the first two groups, and 0.5 eV for the third. By those, the first misses. Without GeO₂'s values, whose miss led us to change Ge's PAW file, the first group was 0.29 eV (26.6%) off, and the first misses. 49 more measured values have no calculated one. A measured peak's assignment to a bonding is itself often inferred, and some were measured on another shell, as Ga's and Ge's 3d. Of the shifts in the first two groups, In's 2 were 0.20 eV (41%) off, too small; O's 12 were 0.50 eV (32.1%) off. As a test of the frozen core, HSE06's shifts between gas molecules were set against all-electron ΔSCF in PySCF: In 3d was, in one shift, within 0.01 eV (1%); Hf 4f was, on average over 3 shifts, 0.29 eV (21%) too large; O 1s was, on average over 15 shifts, 0.02 eV (1%) off. In r²SCAN, a cell of twice the area moved six shifts in three clean stacks by up to 0.04 eV (4% of a shift of 1 eV), and a 4 × 4 mesh of k-points by up to 0.01. A shift between two layers includes this model's interface dipole. Its error can only be judged from the band offsets, which have the functional's own error too. Over this study's defects the size checks average 0.02, 0.03 and 0.07 eV at charges 0, ±1 and ±2 (about 9, 3 and 6% of the initial-state changes), though far-reaching forms have none. At ±3 and ±4, where few have one, the correction for the defect's images averages 0.4 eV (25%). No higher charge has one, so those are the least sure. ", "conventions": "A shift is positive where the binding energy is higher, and counts from a layer's mean line in the clean stack: In 3d and O 1s from that of the amorphous In₃GaZn₂O₈ and Hf 4f and O 1s from that of the amorphous HfO₂. A mean line is that of the layer's regular inner atoms, with their mean initial state and the mean screening of up to three of them. A shift's initial-state part is that of the core's Kohn–Sham level in the ground state, and its final-state part is the rest, which comes from how the hole is screened. Where both layers have an element, each atom's shift counts from the layer in which it lies. No shift between the two layers is given, since this model's interface dipole is probably far from a real stack's. Each binding energy is calculated as a difference from the same line in a gas, and put on an absolute scale by the measured O 1s at 539.9 eV in H₂O (as given in Huang, J. Chem. Theory Comput., 20, 7990, 2024). A shift uses no measured value. The valence edge of amorphous In₃GaZn₂O₈ is its bulk's, at the layer's middle in the clean stack, in each functional's own bands, and a crystal's includes spin–orbit coupling. Its distance from this cell's last filled level is our DFT code's, with r²SCAN's for PBEsol. A measurement from the Fermi level is higher by that level's height over the edge. An IAO charge is an atom's charge in our DFT code's intrinsic atomic orbitals, in HSE06, without the hole. Atoms keep their numbers in the clean stack. A depth counts from the plane that divides two layers, which an interface's own atoms can lie on either side of. Interface 1 is amorphous In₃GaZn₂O₈ under amorphous HfO₂. Interface 2 is amorphous In₃GaZn₂O₈ over amorphous HfO₂. Added atoms follow the last. A change is an atom's binding energy with the defect, less its own in the clean stack. Places in Å count from the defect's centre, with z across the layers. A size check is what a cell of twice the area, relaxed again, would add to a line's initial-state part, going by the potential at that atom in our DFT code's HSE06. The values don't include it.", "mean_lines_of_the_clean_stack": [{"line": "In 3d", "layer": "amorphous In₃GaZn₂O₈", "inner_atoms": 18, "of_which_a_hole_counts_in_the_mean": 3, "shift_eV": "the zero", "In 3d binding energy from the valence edge of amorphous In₃GaZn₂O₈, less that of gaseous InCl₃ from the vacuum, eV": {"HSE06": -11.03, "r²SCAN": -10.23, "PBEsol": -9.99}, "standard_deviation_of_their_initial_state_shifts_in_PBEsol_eV": 0.2, "slope_of_the_layer's_initial_state_shifts_along_z_in_PBEsol_eV_per_nm": -0.44, "part of the line that is screening by the other layers, in the continuum model, eV": 0.0}, {"line": "O 1s", "layer": "amorphous In₃GaZn₂O₈", "inner_atoms": 45, "of_which_a_hole_counts_in_the_mean": 3, "shift_eV": "the zero", "O 1s binding energy from the valence edge of amorphous In₃GaZn₂O₈, eV": {"HSE06": 527.84, "r²SCAN": 528.68, "PBEsol": 529.04}, "standard_deviation_of_their_initial_state_shifts_in_PBEsol_eV": 0.3, "slope_of_the_layer's_initial_state_shifts_along_z_in_PBEsol_eV_per_nm": -0.44, "part of the line that is screening by the other layers, in the continuum model, eV": 0.0}, {"line": "Hf 4f", "layer": "amorphous HfO₂", "inner_atoms": 20, "of_which_a_hole_counts_in_the_mean": 3, "shift_eV": "the zero", "Hf 4f binding energy on a scale that puts the mean O 1s line of the amorphous HfO₂ at 531 eV, less that of gaseous HfF₄ from the vacuum, eV": {"HSE06": -8.03, "r²SCAN": -7.96, "PBEsol": -8.09}, "standard_deviation_of_their_initial_state_shifts_in_PBEsol_eV": 0.27, "slope_of_the_layer's_initial_state_shifts_along_z_in_PBEsol_eV_per_nm": 0.06, "part of the line that is screening by the other layers, in the continuum model, eV": 0.0}, {"line": "O 1s", "layer": "amorphous HfO₂", "inner_atoms": 43, "of_which_a_hole_counts_in_the_mean": 3, "shift_eV": "the zero", "standard_deviation_of_their_initial_state_shifts_in_PBEsol_eV": 0.28, "slope_of_the_layer's_initial_state_shifts_along_z_in_PBEsol_eV_per_nm": 0.06, "part of the line that is screening by the other layers, in the continuum model, eV": 0.0}], "the_same_atoms_in_the_clean_stack": [{"atom": "In31", "place": "0.3 Å into the amorphous In₃GaZn₂O₈ from interface 2", "bonds_angstrom": {"O62": 2.052, "O233": 2.136, "O75": 2.156, "O111": 2.167, "O207": 2.204}, "iao_charge": 1.17, "In 3d shift, eV": {"HSE06": 0.43, "r²SCAN": 0.42, "PBEsol": 0.39}, "parts_of_PBEsol's_shift_eV": {"initial_state": 0.41, "final_state": -0.02}}, {"atom": "Hf169", "place": "1.1 Å into the amorphous HfO₂ from interface 2", "bonds_angstrom": {"O186": 2.043, "O86": 2.074, "O244": 2.092, "O94": 2.115, "O98": 2.157, "O62": 2.258, "O208": 2.335}, "iao_charge": 1.53, "Hf 4f shift, eV": {"HSE06": -0.09, "r²SCAN": -0.08, "PBEsol": -0.11}, "parts_of_PBEsol's_shift_eV": {"initial_state": -0.1, "final_state": -0.01}}, {"atom": "O244", "place": "1.8 Å into the amorphous HfO₂ from interface 2", "bonds_angstrom": {"Hf149": 1.996, "Hf169": 2.092, "Hf175": 2.253}, "bond_angles_degrees": [103, 108, 134], "iao_charge": -0.77, "O 1s shift, eV": {"HSE06": 0.3, "r²SCAN": 0.29, "PBEsol": 0.25}, "parts_of_PBEsol's_shift_eV": {"initial_state": 0.28, "final_state": -0.03}}, {"atom": "O98", "place": "0.3 Å into the amorphous In₃GaZn₂O₈ from interface 2", "bonds_angstrom": {"In38": 2.046, "Hf148": 2.065, "Hf169": 2.157}, "bond_angles_degrees": [95, 109, 140], "iao_charge": -0.83, "O 1s shift, eV": {"HSE06": -0.54, "r²SCAN": -0.53, "PBEsol": -0.51}, "parts_of_PBEsol's_shift_eV": {"initial_state": -0.62, "final_state": 0.11}}], "with_the_defect": [{"charge": "+2", "net_spin_moment_mu_B": 0, "Fermi levels at which our DFT code's HSE06 has it lowest of the charges that stayed at the defect, in eV over the valence edge of amorphous In₃GaZn₂O₈ where that layer comes nearest, in a gap of 2.26 eV": [0.0, 2.26], "place": "0.7 Å into the amorphous In₃GaZn₂O₈ from interface 2", "new_bonds_angstrom": {"In31–O244": 2.13}, "broken_bonds_angstrom": {"Hf175–O244": 3.48}, "atoms_with_a_hole": [{"atom": "In31", "which": "2.4 Å from the defect's centre", "place": "0.1 Å into the amorphous In₃GaZn₂O₈ from interface 2", "bonds_angstrom": {"O75": 2.108, "O244": 2.128, "O233": 2.141, "O111": 2.227, "O207": 2.249}, "iao_charge": 1.19, "parts_of_PBEsol's_shift_eV": {"initial_state": 1.01, "final_state": -0.08}, "change_eV": {"HSE06": 0.67, "r²SCAN": 0.62, "PBEsol": 0.55}, "parts_of_PBEsol's_change_eV": {"initial_state": 0.59, "final_state": -0.04}, "size_check_eV": -0.13}, {"atom": "Hf169", "which": "2.3 Å from the defect's centre", "place": "1.2 Å into the amorphous HfO₂ from interface 2", "bonds_angstrom": {"O98": 2.046, "O186": 2.069, "O86": 2.079, "O94": 2.093, "O244": 2.095, "O208": 2.138}, "iao_charge": 1.52, "Hf 4f shift, eV": {"HSE06": 0.43, "r²SCAN": 0.38, "PBEsol": 0.31}, "parts_of_PBEsol's_shift_eV": {"initial_state": 0.31, "final_state": 0.0}, "change_eV": {"HSE06": 0.51, "r²SCAN": 0.46, "PBEsol": 0.42}, "parts_of_PBEsol's_change_eV": {"initial_state": 0.42, "final_state": 0.0}, "size_check_eV": 0.02}, {"atom": "O244", "which": "1.9 Å from the defect's centre", "place": "0.9 Å into the amorphous HfO₂ from interface 2", "bonds_angstrom": {"Hf149": 2.081, "Hf169": 2.095, "In31": 2.128}, "bond_angles_degrees": [104, 122, 132], "iao_charge": -0.8, "O 1s shift, eV": {"HSE06": 1.06, "r²SCAN": 1.0, "PBEsol": 0.87}, "parts_of_PBEsol's_shift_eV": {"initial_state": 1.02, "final_state": -0.15}, "change_eV": {"HSE06": 0.76, "r²SCAN": 0.71, "PBEsol": 0.61}, "parts_of_PBEsol's_change_eV": {"initial_state": 0.74, "final_state": -0.13}, "size_check_eV": 0.02}, {"atom": "O98", "which": "2.3 Å from the defect's centre", "place": "0.3 Å into the amorphous In₃GaZn₂O₈ from interface 2", "bonds_angstrom": {"In38": 2.019, "Hf169": 2.046, "Hf148": 2.166}, "bond_angles_degrees": [93, 132, 132], "iao_charge": -0.8, "O 1s shift, eV": {"HSE06": 0.24, "r²SCAN": 0.21, "PBEsol": 0.15}, "parts_of_PBEsol's_shift_eV": {"initial_state": 0.04, "final_state": 0.11}, "change_eV": {"HSE06": 0.78, "r²SCAN": 0.74, "PBEsol": 0.66}, "parts_of_PBEsol's_change_eV": {"initial_state": 0.66, "final_state": 0.0}, "size_check_eV": 0.0}], "near_atoms_angstrom": {"O244": [-0.15, 0.88, -1.65], "O98": [0.69, -2.18, -0.42], "Hf169": [1.01, -0.84, -1.94], "In31": [-1.98, 1.21, -0.61], "In35": [1.61, 1.29, 1.34], "O186": [2.35, 0.14, -0.71], "In38": [0.26, -1.92, 1.53], "O203": [-1.29, -0.85, 2.31], "O134": [1.89, -0.67, 2.02], "O234": [-0.26, 2.05, 2.16], "O233": [-3.01, -0.44, 0.27], "O86": [-0.68, -1.94, -2.42], "O238": [1.57, 2.79, -0.11], "Hf149": [0.59, 2.79, -2.0], "O207": [-1.1, 3.28, -0.77], "O75": [-2.74, 1.95, 1.22], "Zn44": [3.42, -0.92, 0.65]}, "PBEsol's initial-state changes of the near atoms' lines, with no hole, eV": {"O244 1s": 0.74, "O98 1s": 0.66, "Hf169 4f": 0.42, "In31 3d": 0.59, "In35 3d": 0.45, "O186 1s": 0.65, "In38 3d": 0.55, "O203 1s": 0.45, "O134 1s": 0.54, "O234 1s": 0.31, "O233 1s": 0.37, "O86 1s": 0.26, "O238 1s": 0.23, "Hf149 4f": 0.4, "O207 1s": 0.02, "O75 1s": 0.3, "Zn44 2p": 0.49}}, {"charge": "0", "net_spin_moment_mu_B": 0, "Fermi levels at which our DFT code's HSE06 has it lowest of the charges that stayed at the defect, in eV over the valence edge of amorphous In₃GaZn₂O₈ where that layer comes nearest, in a gap of 2.26 eV": "none", "place": "0.7 Å into the amorphous In₃GaZn₂O₈ from interface 2", "new_bonds_angstrom": {"Zn49–O99": 2.28}, "broken_bonds_angstrom": {"In31–O207": 2.76}, "atoms_with_a_hole": [{"atom": "In31", "which": "1.6 Å from the defect's centre", "place": "0.5 Å into the amorphous In₃GaZn₂O₈ from interface 2", "bonds_angstrom": {"O233": 2.146, "O75": 2.28, "O111": 2.45}, "bond_angles_degrees": [70, 71, 105], "iao_charge": 0.57, "In 3d shift, eV": {"HSE06": -0.16, "r²SCAN": -0.14, "PBEsol": -0.15}, "parts_of_PBEsol's_shift_eV": {"initial_state": 0.29, "final_state": -0.44}, "change_eV": {"HSE06": -0.59, "r²SCAN": -0.56, "PBEsol": -0.54}, "parts_of_PBEsol's_change_eV": {"initial_state": -0.12, "final_state": -0.42}, "size_check_eV": 0.01}, {"atom": "Hf169", "which": "2.4 Å from the defect's centre", "place": "1.3 Å into the amorphous HfO₂ from interface 2", "bonds_angstrom": {"O186": 2.045, "O244": 2.053, "O94": 2.062, "O86": 2.073, "O98": 2.116, "O208": 2.197}, "iao_charge": 1.47, "Hf 4f shift, eV": {"HSE06": -0.16, "r²SCAN": -0.16, "PBEsol": -0.16}, "parts_of_PBEsol's_shift_eV": {"initial_state": -0.06, "final_state": -0.1}, "change_eV": {"HSE06": -0.08, "r²SCAN": -0.08, "PBEsol": -0.06}, "parts_of_PBEsol's_change_eV": {"initial_state": 0.04, "final_state": -0.1}, "size_check_eV": 0.03}, {"atom": "O244", "which": "2.8 Å from the defect's centre", "place": "1.9 Å into the amorphous HfO₂ from interface 2", "bonds_angstrom": {"Hf149": 1.997, "Hf169": 2.053, "Hf175": 2.222}, "bond_angles_degrees": [105, 105, 135], "iao_charge": -0.76, "O 1s shift, eV": {"HSE06": 0.28, "r²SCAN": 0.27, "PBEsol": 0.25}, "parts_of_PBEsol's_shift_eV": {"initial_state": 0.36, "final_state": -0.11}, "change_eV": {"HSE06": -0.02, "r²SCAN": -0.02, "PBEsol": 0.0}, "parts_of_PBEsol's_change_eV": {"initial_state": 0.08, "final_state": -0.08}, "size_check_eV": -0.02}, {"atom": "O98", "which": "2.4 Å from the defect's centre", "place": "0.3 Å into the amorphous In₃GaZn₂O₈ from interface 2", "bonds_angstrom": {"In38": 2.025, "Hf148": 2.112, "Hf169": 2.116}, "bond_angles_degrees": [94, 127, 133], "iao_charge": -0.82, "O 1s shift, eV": {"HSE06": -0.39, "r²SCAN": -0.38, "PBEsol": -0.35}, "parts_of_PBEsol's_shift_eV": {"initial_state": -0.37, "final_state": 0.02}, "change_eV": {"HSE06": 0.16, "r²SCAN": 0.15, "PBEsol": 0.16}, "parts_of_PBEsol's_change_eV": {"initial_state": 0.25, "final_state": -0.09}, "size_check_eV": 0.02}], "near_atoms_angstrom": {"In31": [-1.48, 0.63, -0.26], "In35": [1.38, 1.26, 1.25], "In38": [0.18, -1.84, 1.46], "O98": [0.76, -2.24, -0.43], "Hf169": [-0.84, -1.99], "O186": [2.37, 0.14, -0.73], "O244": [0.32, 0.96, -2.61], "O134": [1.83, -0.64, 2.03], "O203": [-1.37, -0.91, 2.48], "O234": [-0.36, 2.11, 2.23], "O86": [-0.63, -1.92, -2.42], "O238": [1.57, 2.74, -0.21], "O233": [-3.13, -0.54, 0.44], "O75": [-2.75, 1.87, 1.16], "O207": [-1.04, 3.27, -0.91], "Zn44": [3.4, -0.85, 0.71], "Hf149": [0.63, 2.87, -2.14]}, "PBEsol's initial-state changes of the near atoms' lines, with no hole, eV": {"In31 3d": -0.12, "In35 3d": 0.27, "In38 3d": 0.31, "O98 1s": 0.25, "Hf169 4f": 0.04, "O186 1s": 0.29, "O244 1s": 0.08, "O134 1s": 0.2, "O203 1s": 0.2, "O234 1s": 0.0, "O86 1s": 0.11, "O238 1s": 0.15, "O233 1s": -0.03, "O75 1s": -0.14, "O207 1s": -0.42, "Zn44 2p": 0.08, "Hf149 4f": 0.01}}], "agreement_of_the_functionals_on_the_changes": {"margin": 0.1, "all methods": {"on_each_atom's_sign": {"agree": 6, "disagree": 0, "too_close_to_tell": 2}, "on_each_pair's_order": {"agree": 25, "disagree": 0, "too_close_to_tell": 3}}, "r²SCAN against HSE06": {"on_each_atom's_sign": {"agree": 6, "disagree": 0, "too_close_to_tell": 2}, "on_each_pair's_order": {"agree": 25, "disagree": 0, "too_close_to_tell": 3}, "mean_difference": -0.0213, "mean_absolute_difference_as_percent_of_the_mean_size": 6.4, "mean_absolute_difference_in_changes_between_atoms_as_percent_of_their_mean_size": 6.1}, "PBEsol against HSE06": {"on_each_atom's_sign": {"agree": 6, "disagree": 0, "too_close_to_tell": 2}, "on_each_pair's_order": {"agree": 25, "disagree": 0, "too_close_to_tell": 3}, "mean_difference": -0.0488, "mean_absolute_difference_as_percent_of_the_mean_size": 16.0, "mean_absolute_difference_in_changes_between_atoms_as_percent_of_their_mean_size": 16.1}}, "median minutes for one hole on 32 CPUs, with each functional starting from the last one's orbitals": {"PBEsol": 9.8, "r²SCAN": 8.6, "HSE06": 100.7}, "run_times": ["single points of the ground state in VASP, in PBEsol, then r²SCAN, then HSE06, 3 runs (259 to 260 atoms): 9,240 to 17,624 s each on 32 vCPUs (AMD EPYC, Intel Xeon).", "single points with a core hole in VASP, in PBEsol, then r²SCAN, then HSE06, 24 runs (259 to 260 atoms): 4,845 to 14,204 s each on 32 vCPUs (AMD EPYC, Intel Xeon)."]}